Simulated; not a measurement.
{"compound": "Rh(C8H8)(C5H5)", "formula": "C13H13Rh", "g_per_mol": 272.2, "ligands_with_charges_guessed_from_their_bond_lengths": {"C8H8": "C1=CC=CC=CC=C1, bound by 4 C in the start", "C5H5": "c1cc[cH-]c1, bound by 5 C in the start"}, "crystal": "This packing is hypothetical. The start is the measured structure of Co(C8H8)(C5H5) (at 203 K, Hubert Wadepohl et al., 1998, doi:10.1107/S0108270198002078; COD 2007533), with its Co replaced by Rh. A real crystal of the compound, if there is one, may pack or join in another way, which would probably make it less volatile. As it's used here, it's in P2_1/c and is made of molecules, with 4 C13H13Rh in a primitive cell.", "method": "Plane-wave PAW DFT in VASP 6.6.1, at 520 eV, without spin–orbit coupling. rev-vdW-DF2 relaxed the crystal, with its cell and in its starting symmetry unless a mode at Γ proved clearly unstable, and the free molecule. r²SCAN-D4, r²SCAN+rVV10 and, in all but the dearest crystals, PBE0-D4 are single points on those structures. The compound is taken to stay this crystal and to evaporate whole: melting, other crystal forms, the loss of a ligand and decomposition weren't calculated, so a value doesn't show that it can be sublimed. Each molecule is in a cube that keeps it over 9 Å from its images, with a dipole correction. The crystal's k-mesh is 2×2×2 for its energies, in a primitive cell of 7.6×10.8×12.3 Å, and repeats over at least 10.5 Å for its relaxation. PBE0's exact exchange is cut off at 7 Å in both phases. No larger or smaller molecule was tried in the vapour. Its vibrations weren't calculated, so it has no vapour pressure, and the crystal's stability is untested.", "known_errors": ["In a check against measurements, rev-vdW-DF2 met our marks for enthalpies and temperatures, but missed our mark for changes between like compounds. They're mostly halides, carbonyls, cyclopentadienyls and β-diketonates, with no amide or alkoxide. Some vibrations, single points and gases' shapes were redone after its first scores.", "On 69 measured crystals the enthalpy's mean error was 13% in rev-vdW-DF2, 13% in r²SCAN-D4, 19% in r²SCAN+rVV10 and 11% in PBE0-D4, with biases of +8%, +3%, +17% and +3%. Part of that is the measurements', as two of one compound differ by 13% on average, in the 39 that have several. In rev-vdW-DF2 the change between 92 like pairs was off by 14 kJ/mol (81% of its mean size), with the right sign in 40 of the 53 changes of 10 kJ/mol or more.", "On 29, the kelvins at which a measured pressure is reached were off by 8%, 12%, 8% and 12%, in that order of methods, and the pressures by a mean 1.0, 1.6, 1.0 and 1.7 powers of ten. For the 16 metal-organics, hypothetical packings included, log10 of the calculated pressure over the measured one averaged +1.2, +1.9, +0.1 and +2.4, and 9 M(acac)3's entropies of sublimation were 12 to 20% too high, which r²SCAN+rVV10's high enthalpies offset.", "Hypothetical packings were off by 24% in 25 enthalpies and 15% in 6 temperatures, in rev-vdW-DF2. The worst temperature, ZrBr4's, was off by -44%.", "A second DFT program, our DFT code, repeated 44 early crystals' static energies on the same structures. It differed by a mean 1.5% in r²SCAN+rVV10, but was always lower in rev-vdW-DF2: by 4 to 7% for compounds with carbon, and by up to 18% for halides.", "In small crystals, 680 eV (six tested) or finer grids (five) moved the static energies by 0.6% at most. Another 3 Å on the least vacuum and the mesh's least repeat (eleven) moved them by up to 0.3%, or 2% in SbI3. A larger cell for the vibrations moved six crystals' entropies by up to 1.6%, and their lowest optical modes by up to 7%, but in 39 whose first cell had forces of over 0.04 eV/Å it moved the entropy by up to 6%, and in 17 of those a low mode by 10 to 58%. ", "For a random 30 early molecules of over 35 atoms, a longer search of the gas's shapes, from another seed, gained at most 0.6 kJ/mol (0.3% of the static energy). "], "spin": {"net_unpaired_electrons": "0", "about": "No other spin of the crystal's own molecule was calculated."}, "sublimation": [{"change": "Rh(C8H8)(C5H5), crystal → Rh(C8H8)(C5H5), gas", "static_energy_kJ_per_mol": {"rev-vdW-DF2": 98.4, "r²SCAN-D4": 94.3, "r²SCAN+rVV10": 103.9, "PBE0-D4": 95.1, "range": "9.6 kJ/mol, 10% of their mean size"}, "enthalpy_at_298_K_kJ_per_mol_guessed_as_2RT_less": {"rev-vdW-DF2": 93.4, "r²SCAN-D4": 89.4, "r²SCAN+rVV10": 98.9, "PBE0-D4": 90.1, "range": "9.5 kJ/mol, 10% of their mean size"}}], "parts_of_the_first_static_energy_kJ_per_mol": {"parting_the_rigid_molecules_in_rev-vdW-DF2": 99.2, "their_relaxing_in_the_gas_in_rev-vdW-DF2": -0.8, "the_D4_term_of_r²SCAN-D4": 60.9, "the_D4_term_of_PBE0-D4": 100.5}, "in_rev-vdW-DF2": {"mean_bonds_Å": {"relaxed_crystal": {"Rh–C": 2.197}, "gas": {"Rh–C": 2.198}}, "crystal": {"density_g_per_cm3": 1.803, "short_contacts_between_molecules_Å": {"C···H": 2.6, "H···H": 2.17, "C···C": 3.5, "Rh···C": 4.09}, "space_group": "P2_1/c", "hall_symbol": "-P 2ybc", "cell_Å_and_degrees": [12.348, 7.646, 10.832, 90.0, 101.343, 90.0], "fractional_sites": "Rh 0.2154 0.1840 0.7098; C 0.3541 0.9920 0.5574; C 0.4390 0.0566 0.8292; C 0.2870 0.8673 0.5858; C 0.3727 0.9301 0.8567; C 0.3486 0.1697 0.6123; C 0.3897 0.2009 0.7448; C 0.2102 0.9131 0.6708; C 0.2522 0.9425 0.8033; C 0.1753 0.4652 0.7372; C 0.1317 0.3656 0.8273; C 0.1176 0.4165 0.6124; C 0.0532 0.2457 0.7578; C 0.0411 0.2832 0.6252; H 0.4142 0.9664 0.4972; H 0.5287 0.0540 0.8639; H 0.2895 0.7323 0.5521; H 0.4056 0.8162 0.9135; H 0.3491 0.2804 0.5476; H 0.4196 0.3332 0.7722; H 0.1249 0.8651 0.6444; H 0.1954 0.9127 0.8670; H 0.2386 0.5660 0.7586; H 0.1560 0.3750 0.9293; H 0.1321 0.4709 0.5242; H 0.0060 0.1477 0.7977; H 0.9858 0.2156 0.5494"}, "gas": {"Rh(C8H8)(C5H5)": {"search": "The learned potential OrbMol-v2 relaxed 16 shaken starts, with any groups turned, and no other isomer tried. DFT relaxed the shape that it has in the crystal's start, and the potential's lowest. They ended within 0.3 kJ/mol. One ring was then turned halfway to its next atom and it was relaxed again, which gained under 0.3 kJ/mol, if anything.", "ligand_atoms_at_bonding_distance": "Rh has 9 C", "dipole_D": 0.76, "structure_Å": "Rh 0.021 -0.298 0.027; C 0.405 2.110 -1.693; C -1.696 2.108 0.403; C 1.343 2.261 -0.753; C -0.758 2.259 1.343; C -0.546 0.972 -1.568; C -1.568 0.971 -0.548; C 1.385 1.282 0.368; C 0.364 1.282 1.388; C 1.384 -2.154 -0.033; C 0.395 -2.313 -1.024; C 0.717 -2.032 1.241; C -0.892 -2.291 -0.372; C -0.689 -2.190 1.039; H 0.288 2.820 -2.520; H -2.527 2.813 0.289; H 2.045 3.103 -0.759; H -0.769 3.096 2.050; H -0.754 0.403 -2.484; H -2.485 0.405 -0.759; H 2.377 0.907 0.654; H 0.648 0.909 2.381; H 2.457 -2.097 -0.197; H 0.564 -2.402 -2.095; H 1.213 -1.910 2.202; H -1.853 -2.403 -0.871; H -1.457 -2.197 1.807"}}}, "run_times": ["r²SCAN single point on a molecule, to choose its spin, in VASP (27 atoms): 59 s on 16 vCPUs (AMD EPYC).", "rev-vdW-DF2 relaxation of a crystal and its cell in VASP (108 atoms): 817 s on 16 vCPUs (AMD EPYC).", "single points on a crystal, up to r²SCAN+rVV10, in VASP (108 atoms): 497 s on 16 vCPUs (AMD EPYC).", "single points on a crystal, up to PBE0, in VASP (108 atoms): 3,728 s on 16 vCPUs (AMD EPYC).", "rev-vdW-DF2 single point on a molecule in its crystal's shape, in VASP (27 atoms): 82 s on 16 vCPUs (AMD EPYC).", "a search of a molecule's shapes, with the learned potential OrbMol-v2 (27 atoms): 49 s on 8 vCPUs (AMD EPYC).", "rev-vdW-DF2 relaxation of a molecule in VASP, 3 runs (27 atoms): 393 to 623 s each on 16 vCPUs (AMD EPYC, Intel Xeon).", "single points on a molecule, up to r²SCAN+rVV10, in VASP (27 atoms): 257 s on 16 vCPUs (AMD EPYC).", "single points on a molecule, up to PBE0, in VASP (27 atoms): 259 s on 16 vCPUs (AMD EPYC)."]}